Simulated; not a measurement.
{"formula": "Sc3S4", "space_group": "C2/m", "property": "dilute substitutional solute", "of": {"solute": "C", "on_the_site_of": "S"}, "method": {"name": "r²SCAN supercell, relaxed in a fixed cell and corrected for its strain", "program": "dft", "known_error": "In pure non-magnetic metals, plain r²SCAN missed 22 measured heats of solution by 0.13 eV on average and up to 0.5, 32 changes of volume by 0.6 Å³ and up to 3.8, with transition metals' the worst, and 18 bindings with a vacancy by 0.07 eV and up to 0.2, and all three heats at saturation were 0.3 to 0.7 eV too high; no compound was checked."}, "notes": ["One atom of C took the place of one of S in a supercell of 56 atoms that repeats every 9.8 Å, and the atoms were relaxed in the fixed cell. Each of two unlike sites was calculated.", "An element's sites are numbered in the order in which the structure lists them."], "structure": {"cell": {"a": 12.216, "b": 3.68, "c": 6.402, "beta": 101.36}, "sites": [["Sc", "2a", 0, 0, 0], ["Sc", "4i", 0.245, 0, 0.742], ["S", "4i", 0.1302, 0, 0.3652], ["S", "4i", 0.3754, 0, 0.1214]], "relaxed_in": "r²SCAN", "starting_structure": "a guess, made by putting other elements into another crystal's structure, and relaxing or resizing it with learned potentials"}, "values": {"replaces": "S", "site": ["S", "4i", 0.3754, 0, 0.1214], "heat_of_solution_from_its_element_eV": 1.02, "chemical_potential_of_the_replaced_atom_for_that_heat_from_its_element_eV": -2.29, "heat_of_solution_at_saturation_eV": 1.02, "change_of_volume_Å3_per_solute_atom": -5.1}, "ground_state": {"method": "r²SCAN", "program": "dft", "energy_above_hull_meV_per_atom": 0, "magnetic_order": "none"}, "notes_on_the_results": {"notes": ["Its heat of solution on S2 is 1.02 eV, counted from graphite (space group P6_3/mmc). That is for the growth of the host that favours the solute most, with a chemical potential, counted from the element at 0 K, of −2.29 eV for S, in equilibrium with solid Sc₅S₆ from Alexandria. The heat would be 1.33 eV on S1. None of the compounds of C that were calculated would form first in that growth, so the heat at saturation is the same. The higher the heat at saturation, the less dissolves there. The other elements' sites weren't calculated, and may be cheaper.", "With the C on S2, relaxing moves the nearest atoms: 5 Sc by 0.16 to 0.30 Å inwards. The C ends 0.25 Å off the site, and as nearest neighbours has 5 Sc at 2.23 to 2.35 Å. By the cell's stress and the host's bulk modulus, each atom of C would shrink the crystal by 5.1 Å³, or 25% of a mean atom's volume. This state has no moments, and no run started with one on the solute.", "On S1 the C would change the volume by −1.2 Å³, and has 4 Sc at 2.14 to 2.17 Å.", "No site between the atoms was calculated. Each cell was relaxed again after the C had been pushed 0.3 Å off its place, so that no symmetry could hold it. That gained no more than 0.02 eV. A lower form may still have been missed. Zero-point motion and the entropy of vibrations are left out."]}, "run_times": {"this_property": ["Choice of a supercell: 3 s on 16 vCPUs (AMD EPYC).", "r²SCAN single point, 7 runs: from 15 s (7 atoms, 1,176 k-points) to 3.7 min (56 atoms, 147 k-points) on 16 vCPUs, summing to 7.8 min.", "r²SCAN relaxation in a fixed cell, 6 runs (56 atoms, 18 k-points): from 18 s (4 steps) to 74 s (6 steps) on 16 vCPUs, summing to 4.1 min.", "Together these used 3.2 vCPU-hours.", "Its runs, timed or not, include those on the perfect crystal, but not any shared ones behind its elements' energies and its competing phases."]}}